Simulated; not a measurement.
{"formula": "C32H16F12N6O4S8Zn", "space_group": "P-1", "property": "orbital make-up of the electronic states", "method": {"name": "r²SCAN+rVV10, with Löwdin's projections of the states", "program": "our DFT code", "known_error": "In our tests on 61 crystals, our DFT code and VASP agreed within 0.05 eV on a centre and 1 point on a share nine times in ten, but another choice of orbitals often changes a share by 10 to 60% of itself, and typically moves a centre by 0.1 eV, or by 0.3 for an early metal's d and 0.7 for a metal's p."}, "notes": ["Our DFT code projects the states on free atoms' orbitals, made orthogonal by Löwdin's method, and our own script averages over energy, so counts and shares are approximate.", "A shell's centre is the mean energy of the middle 80% of its filled states, over all its element's atoms, and its marks are the means around their 10% and 90% points. Its count includes its share of the bonds, so a formally empty shell has one too.", "In our tests against measurement (in arXiv:1505.05245 and arXiv:2007.11150), r²SCAN put the d states of Zn and Cd 1.6 to 3.2 eV too high.", "Energies are from the valence-band top, and states are counted down to −12 eV, or −17 for Zn 3d. A shell may have gaps between its marks, so its centre is a mean and needn't be a level. Weight in a distant band can pull a mark far out, and the centre too.", "The shares of the highest filled and the lowest empty state are means over any states that are degenerate with them. Those within 0.3 eV can differ, since a flatter band nearby can outweigh that state.", "The rest of the states lies in shells that aren't named, such as most elements' outer s, or in no orbital, as between the atoms. Most metals' empty p shells aren't projected on, so their neighbours' counts and shares take in part of that weight."], "caution": "Some of these results are doubtful; see the notes after them.", "structure": {"cell": {"a": 8.759, "b": 9.146, "c": 13.214, "alpha": 74.65, "beta": 79.63, "gamma": 70.11}, "sites": [["Zn", "1a", 0, 0, 0], ["C", "2i", 0.009, 0.7239, 0.8724], ["C", "2i", 0.0469, 0.2743, 0.4735], ["C", "2i", 0.0538, 0.7074, 0.1844], ["C", "2i", 0.1293, 0.2222, 0.0597], ["C", "2i", 0.1152, 0.1398, 0.5449], ["C", "2i", 0.1328, 0.3695, 0.399], ["C", "2i", 0.137, 0.5882, 0.2648], ["C", "2i", 0.1413, 0.7842, 0.8525], ["C", "2i", 0.1909, 0.8278, 0.4247], ["C", "2i", 0.2673, 0.2972, 0.043], ["C", "2i", 0.2823, 0.7845, 0.1253], ["C", "2i", 0.2937, 0.7069, 0.7835], ["C", "2i", 0.3398, 0.845, 0.3877], ["C", "2i", 0.3636, 0.6658, 0.2048], ["C", "2i", 0.3533, 0.2338, 0.6713], ["C", "2i", 0.4177, 0.0967, 0.7389], ["O", "2i", 0.1585, 0.1216, 0.0045], ["O", "2i", 0.1564, 0.8959, 0.8837], ["N", "2i", 0.0517, 0.4937, 0.3338], ["N", "2i", 0.1264, 0.8045, 0.1159], ["N", "2i", 0.2928, 0.5685, 0.2742], ["H", "2i", 0.0149, 0.6316, 0.8337], ["H", "2i", 0.0717, 0.2774, 0.8246], ["H", "2i", 0.2448, 0.0906, 0.5529], ["H", "2i", 0.2651, 0.3349, 0.3989], ["H", "2i", 0.2264, 0.307, 0.6742], ["H", "2i", 0.3402, 0.8646, 0.0697], ["H", "2i", 0.3506, 0.0387, 0.8051], ["H", "2i", 0.4895, 0.6507, 0.2123], ["S", "2i", 0.0101, 0.9593, 0.3742], ["S", "2i", 0.1656, 0.6686, 0.5275], ["S", "2i", 0.3751, 1.0017, 0.2868], ["S", "2i", 0.4819, 0.3, 0.566], ["F", "2i", 0.2474, 0.3954, 0.1069], ["F", "2i", 0.2778, 0.3813, 0.943], ["F", "2i", 0.2847, 0.582, 0.7533], ["F", "2i", 0.3205, 0.8142, 0.6956], ["F", "2i", 0.412, 0.1836, 0.057], ["F", "2i", 0.4246, 0.6583, 0.8373]], "relaxed_in": "r²SCAN+rVV10", "starting_structure": "a measured one from the Crystallography Open Database"}, "values": {"filled_shells": {"Zn 3d": {"electrons_per_atom": 10.0, "centre_eV": -5.93, "lower_mark_eV": -7.4, "upper_mark_eV": -4.2}, "C 2p": {"electrons_per_atom": 2.3, "centre_eV": -6.66, "lower_mark_eV": -10.6, "upper_mark_eV": -2.5}, "O 2p": {"electrons_per_atom": 4.7, "centre_eV": -5.61, "lower_mark_eV": -9.2, "upper_mark_eV": -2.2}, "N 2p": {"electrons_per_atom": 3.3, "centre_eV": -5.13, "lower_mark_eV": -9.5, "upper_mark_eV": -2.2}, "H 1s": {"electrons_per_atom": 0.6, "centre_eV": -7.66, "lower_mark_eV": -10.3, "upper_mark_eV": -4.6}, "S 3p": {"electrons_per_atom": 3.8, "centre_eV": -4.76, "lower_mark_eV": -8.7, "upper_mark_eV": -1.5}, "F 2p": {"electrons_per_atom": 5.0, "centre_eV": -7.64, "lower_mark_eV": -11.1, "upper_mark_eV": -5.9}}, "shares_within_0.3_eV_of_the_valence_band_top_percent": {"S 3p": 57, "C 2p": 36, "N 2p": 4, "the rest": 3}, "shares_within_0.3_eV_of_the_conduction_band_bottom_percent": {"C 2p": 60, "O 2p": 15, "N 2p": 13, "S 3p": 5, "F 2p": 2, "the rest": 4}, "shares_of_the_highest_filled_state_percent": {"S 3p": 59, "C 2p": 35, "N 2p": 3, "the rest": 3}, "shares_of_the_lowest_empty_state_percent": {"C 2p": 58, "N 2p": 28, "S 3p": 9, "O 2p": 1, "the rest": 4}}, "ground_state": {"method": "r²SCAN+rVV10", "program": "our DFT code", "energy_above_hull_meV_per_atom": 341, "magnetic_order": "none"}, "notes_on_the_results": {"notes": ["What a shell has below the lowest energy that is counted, as in the 2s bands of N, O and F, is left out, so its count can be short. That limit may run through a band here, so the marks and centres of C 2p, H 1s and F 2p may depend on it.", "The remaining notes are on the crystal's structure and ground state.", "The crystal's relaxation moved far from the starting structure.", "Its volume ends 8% smaller and its cell's b ends 8% shorter than in the measured structure from which it began. The calculation leaves out thermal and zero-point expansion.", "In our tests on crystals of molecules, so narrow a gap in r²SCAN+rVV10 was typically 25 to 40% narrower than HSE06's, which may itself be too narrow."]}, "run_times": {"this_property": ["Our DFT code, r²SCAN+rVV10 single point with density of states (79 atoms, 48 k-points, 245-point k-mesh for the density of states): 9.2 min on 16 vCPUs (Intel Xeon)."]}}